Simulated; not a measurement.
{"formula": "SrTiF5", "space_group": "P2_1/c", "property": "refractive index and optical absorption", "method": {"name": "r²SCAN+U by independent particles, moved to HSE06's gap, without excitons, local fields, phonons or spin–orbit coupling", "program": "dft", "known_error": "We have no test on magnets, and in our tests on 54 other crystals with direct gaps over 1.2 eV, it missed the refractive index measured below the gap by 3% on average."}, "notes": ["In a magnet one shift for all transitions is crude, and those within an ion's own shell, which colour many such crystals, are missing.", "The onsets share the error of HSE06's gap. In our tests on 44 magnetic insulators of 3d metals, HSE06 missed the measured gap, mostly an edge of absorption, by 0.7 eV on average, and was usually too wide.", "Coordinates of k are in the reciprocal axes of the conventional cell.", "The remaining notes are on the crystal's structure and ground state.", "In our tests on five chlorides and bromides, the gap in r²SCAN with a U was up to 1.5 eV too narrow. We have tested no fluoride, whose gap may be several eV too narrow.", "r²SCAN+U can choose the wrong magnetic order, or give one to a crystal that really has none.", "A U can give moments to a compound with one d electron that really has none, as it does the metal SrVO₃, and VO₂, whose ions really pair."], "caution": "Some of these results are doubtful; see the notes after them.", "values": {"refractive_index_at_long_wavelengths": 1.52, "electronic_permittivity": 2.31, "refractive_index_at_589_nm": 1.53, "refractive_index_at_589_nm_by_polarisation": {"at 18° from c": 1.52, "along b": 1.52, "at 13° from a": 1.55}, "birefringence_at_long_wavelengths": 0.031, "birefringence_at_589_nm": 0.032, "abbe_number": 70, "onset_of_direct_absorption_at_1_per_μm_eV": 5.24, "onset_above_band_gap_eV": 1.93, "onset_of_direct_absorption_at_10_per_μm_eV": 8.15, "direct_absorption_at_589_nm_per_μm": 0, "efficiency_of_an_ideal_solar_cell_0.5_μm_thick_by_direct_absorption_percent": 0.2}, "structure": {"cell": {"a": 7.174, "b": 7.25, "c": 14.806, "beta": 94.35}, "sites": [["Sr", "4e", 0, 0.1502, 0.1325], ["Sr", "4e", 0.3049, 0.1588, 0.4139], ["Ti", "4e", 0.193, 0.6774, 0.1262], ["Ti", "4e", 0.4951, 0.6212, 0.3365], ["F", "4e", 0.0028, 0.5145, 0.8955], ["F", "4e", 0.0376, 0.7011, 0.7102], ["F", "4e", 0.0353, 0.6727, 0.5371], ["F", "4e", 0.3003, -0.0004, 0.9054], ["F", "4e", 0.3018, 0.146, 0.2417], ["F", "4e", 0.3113, 0.1994, 0.0684], ["F", "4e", 0.317, 0.537, 0.2299], ["F", "4e", 0.3415, 0.6683, 0.8523], ["F", "4e", 0.3517, 0.5813, 0.0392], ["F", "4e", 0.4077, 0.6449, 0.6505]], "relaxed_in": "r²SCAN+U (U = 1.4 eV on Ti)", "starting_structure": "a calculated one from the Materials Project"}, "ground_state": {"method": "r²SCAN+U", "program": "dft", "energy_above_hull_meV_per_atom": 6, "magnetic_order": "antiferromagnetic", "kind_of_order_is_decided_in_this_method": false}, "notes_on_the_results": {"notes": ["Every transition is moved up by 1.30 eV, which makes the least direct gap 3.31 eV, as in HSE06. That is also its band gap.", "The transition across r²SCAN+U's least direct gap, at the zone-boundary point k = (0.5, 0.5, 0), is forbidden or nearly so: its Kane energy 2|p|²/m is under 0.01 eV. No transition at that point up to 3.0 eV higher has a mean Kane energy of 1 eV.", "Direct absorption that is under 1 per μm, but can still matter in a thick piece, begins at the least direct gap of 3.31 eV.", "Some polarisation reaches 1 per μm at 3.73 eV, but from 6.44 to 7.41 eV none does, and only at 7.73 eV do they all. The first polarisation lies at 27° from c and the last at 25° from a, 42° apart. In between, the strongest absorption falls back to 0.00 per μm, at 4.68 eV.", "Up to 10 eV, the mean ε₂, smoothed by 0.1 eV, has peaks of 0.13 at 5.7 eV and 1.3 at 8.9 eV.", "A weaker band lies below the main absorption, and the onset at 1 per μm may be either's.", "The remaining notes are on the crystal's structure and ground state.", "The magnetic order is undecided, since the lowest states are too close to rank with confidence.", "The gap depends on the order: in r²SCAN+U and on the same k-points, another state, with a net moment of 0.5 μB per formula unit, has a gap that is 0.10 eV narrower."]}, "run_times": {"this_property": ["HSE06 single point with band energies (56 atoms, 12 k-points, bands at 8 k-points, spin-polarised): 5.8 min on 32 vCPUs (AMD EPYC).", "r²SCAN+U single point with independent-particle optics (56 atoms, 48 k-points, 24-point k-mesh for the optics, 473 bands, k·p interpolation between the k-points, spin-polarised): 5.8 min on 16 vCPUs (Intel Xeon).", "r²SCAN+U single point with independent-particle optics (56 atoms, 48 k-points, 1 k-point for the optics, 159 empty bands, spin-polarised): 9.9 min on 16 vCPUs (Intel Xeon).", "Together these used 7.3 vCPU-hours."]}}